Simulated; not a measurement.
{"formula": "Sr2CaUP4", "space_group": "P2/m", "property": "band gap", "method": {"name": "HSE06, without phonons or spin–orbit coupling, but for the values that name the coupling", "program": "dft", "known_error": "In our three tests on gaps that end in an empty f level, HSE06 without spin–orbit coupling lay 0 to 1.1 eV above the measured optical gap."}, "notes": ["The change that spin–orbit coupling makes to the gap is from HSE06 made self-consistent with it.", "Coordinates of k are in the reciprocal axes of the conventional cell."], "structure": {"cell": {"a": 7.104, "b": 4.195, "c": 7.248, "beta": 109.11}, "sites": [["Sr", "1a", 0, 0, 0], ["Sr", "1e", 0.5, 0.5, 0], ["Ca", "1f", 0, 0.5, 0.5], ["U", "1g", 0.5, 0, 0.5], ["P", "2m", 0.2681, 0, 0.7159], ["P", "2n", 0.2823, 0.5, 0.2904]], "relaxed_in": "r²SCAN+rVV10", "starting_structure": "a calculated one from the Alexandria database"}, "values": {"band_gap_eV": 0.47, "gap_type": "indirect", "valence_top_at": "zone-boundary point k = (0.5, 0, −0.5)", "conduction_bottom_at": "zone-boundary point k = (0.5, 0.5, 0)", "least_direct_gap_eV": 1.02, "least_direct_gap_at": "zone-boundary point k = (0.5, 0, −0.5)", "band_gap_with_spin_orbit_eV": 0.34, "least_direct_gap_with_spin_orbit_eV": 0.79}, "ground_state": {"method": "r²SCAN+rVV10", "program": "dft", "energy_above_hull_meV_per_atom": 86, "band_gap_eV": 0.09, "band_gap_with_spin_orbit_eV": 0.0, "magnetic_order": "none"}, "notes_on_the_results": {"notes": ["The remaining notes are on the crystal's structure and ground state.", "Spin–orbit coupling takes the ground state's density of states at the Fermi level from 0.00 to 0.39 per eV per atom."]}, "run_times": {"this_property": ["HSE06 single point with band energies, 2 runs (8 atoms, bands at 4 k-points): 35 s (48 k-points) and 1.9 min (80 k-points) on 16 vCPUs.", "HSE06+SOC single point with band energies, 2 runs (8 atoms, 48 k-points): 3.5 min (bands at 1 k-point) and 9.1 min (bands at 5 k-points) on 16 vCPUs.", "Together these used 4.0 vCPU-hours."]}}